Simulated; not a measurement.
{"material": "amorphous Hf₀.₉Si₀.₁O₂ on Ge", "family": "amorphous insulators on silicon, germanium and other cubic channels", "design": {"channel": "Ge", "host": "Hf", "guest": "Si", "share": 0.1, "nitrogen": 0}, "what": "one periodic stack of amorphous Hf₀.₉Si₀.₁O₂ and Ge(001), with two interfaces", "formula": "Hf37Ge88O98Si4", "method": "A stack is periodic, with two abrupt interfaces on Ge(001), and has no native oxide, interlayer, hydrogen or fixed charge. The insulator has just enough extra anions to take the electrons of the faces' cut bonds. The insulator was melted and quenched between the faces by the learned potential PET-MAD, with every mass set to 25 u, under restraints that keep the channel whole, its back bonds free of anions, the anions apart and the film unpolarised. Then r²SCAN relaxed it for up to about eight steps at one k-point, with the channel's inner planes held, and lined up the two sides by the potentials at their atoms. The insulator's edges are medians over 6 cells of the glass alone, which PET-MAD quenched and r²SCAN relaxed. They are from PBE0 with 1/ε∞ of exact exchange, in one snapshot of PET-MAD's zero-point and 300 K vibrations. The channel's edges are HSE06's at r²SCAN's lattice, with the valence edge raised as spin–orbit coupling raises r²SCAN's. The code is our DFT code, but for the channel's lattice and spin–orbit shift and the glass's ε∞, which are VASP's.", "check_against_measurements": {"summary": "This method failed its check, against internal photoemission from one group on 12 channels and photoemission from seven groups on silicon. Between channels, a change in the insulator's conduction edge over the channel's valence edge was 0.68 eV off (root mean square), where 0.5 was allowed and predicting no change gives 0.70. A change of insulator was 0.69 eV off for electrons, against 0.64, and 0.87 for holes, against 0.92. Without silica, both were about twice as far off as predicting no change. Against internal photoemission, the conduction edges of insulators other than silica lay 0.5 eV too low on silicon, on average, and 0.5 eV too high on germanium. Barriers for holes were 0.7 eV too high on average, and Al₂O₃'s and HfO₂'s on silicon 0.9 to 2.3 eV too high. Nine of the alloy channels weren't compared, SiGe among them. The channel's gap, which the barrier for electrons subtracts, is unchecked, as are the density, the permittivity and the bonds.", "properties": {}}, "caveats": ["The potential feels no long-range field, and it sets where the ions near the interface end up, and so the interface's dipole. Melting eight pairs again in r²SCAN moved their mean barriers by up to 0.7 eV, and the standard errors leave that out.", "A stack has a gap if r²SCAN gives it over 0.3 eV at its one k-point. The others are averaged in, and the mean is unsound if they are the majority.", "By our own rule, a cell is partly crystallised if its cations' strongest Bragg peak is over half a perfect crystal's. Glassy ones have 0.15 to 0.4 of it, and some lie between.", "The hybrid's gaps of these glasses can miss those of real films by about 2 eV either way. Silica's is 9.9 eV against a measured 8.9 (Afanas'ev and Stesmans, 2000)."], "against_photoemission": "This very pair wasn't compared. In the check's HfO₂ on Ge, the insulator's conduction edge over the channel's valence edge is 0.52 eV above one group's measured value, and the barrier for holes is within 0.1 eV of what follows from that group's gap of the insulator. This design may miss by another amount.", "this_stack": {"electron_barrier_ev": 3.229, "hole_barrier_ev": 2.632, "r2scan_gap_at_one_k_point_ev": 0.04}, "mean_of_all_stacks": {"electron_barrier_ev": 2.826, "hole_barrier_ev": 3.035, "percent_with_a_gap": 90.0}, "partly_crystallised": false, "strongest_bragg_peak_of_the_cations": 0.237, "mean_atom_of_the_channel_faces": {"bonds_to_insulator_anions": 2.0, "bonds_to_insulator_cations": 0.0, "bonds_along_the_face": 0.0, "share_with_under_four_bonds": 0.062}, "largest_force_left_ev_angstrom": 0.079, "quench_ps": 13.8, "structure_from_learned_potential": {"lattice_angstrom": [[11.361, 0.0, 0.0], [0.0, 11.361, 0.0], [0.0, 0.0, 32.591]], "sites_fractional": [["Ge", 0.0148, 0.01, 0.4339], ["Ge", 0.2361, 0.2021, 0.4403], ["Ge", 0.9902, 0.4706, 0.4372], ["Ge", 0.2464, 0.7637, 0.4368], ["Ge", 0.4691, 0.9588, 0.4394], ["Ge", 0.7724, 0.27, 0.4334], ["Ge", 0.5369, 0.5071, 0.4429], ["Ge", 0.7597, 0.7081, 0.4435], ["Ge", 0.1357, 0.3594, 0.3973], ["Ge", 0.3774, 0.1085, 0.3928], ["Ge", 0.1238, 0.8743, 0.3888], ["Ge", 0.3763, 0.615, 0.4011], ["Ge", 0.6267, 0.3747, 0.3913], ["Ge", 0.8756, 0.1223, 0.3924], ["Ge", 0.6339, 0.8599, 0.4015], ["Ge", 0.8838, 0.6124, 0.3916], ["Ge", 0.002, 0.2492, 0.35], ["Ge", 0.2494, 0.9988, 0.347], ["Ge", 0.9978, 0.7473, 0.3486], ["Ge", 0.252, 0.4962, 0.353], ["Ge", 0.4973, 0.2464, 0.3505], ["Ge", 0.7446, 0.994, 0.3522], ["Ge", 0.5004, 0.745, 0.3537], ["Ge", 0.75, 0.4986, 0.3478], ["Ge", 0.125, 0.125, 0.305], ["Ge", 0.375, 0.375, 0.305], ["Ge", 0.125, 0.625, 0.305], ["Ge", 0.375, 0.875, 0.305], ["Ge", 0.625, 0.125, 0.305], ["Ge", 0.875, 0.375, 0.305], ["Ge", 0.625, 0.625, 0.305], ["Ge", 0.875, 0.875, 0.305], ["Ge", 0.0, 0.0, 0.2614], ["Ge", 0.25, 0.25, 0.2614], ["Ge", 0.0, 0.5, 0.2614], ["Ge", 0.25, 0.75, 0.2614], ["Ge", 0.5, 0.0, 0.2614], ["Ge", 0.75, 0.25, 0.2614], ["Ge", 0.5, 0.5, 0.2614], ["Ge", 0.75, 0.75, 0.2614], ["Ge", 0.125, 0.375, 0.2179], ["Ge", 0.375, 0.125, 0.2179], ["Ge", 0.125, 0.875, 0.2179], ["Ge", 0.375, 0.625, 0.2179], ["Ge", 0.625, 0.375, 0.2179], ["Ge", 0.875, 0.125, 0.2179], ["Ge", 0.625, 0.875, 0.2179], ["Ge", 0.875, 0.625, 0.2179], ["Ge", 0.0, 0.25, 0.1743], ["Ge", 0.25, 0.0, 0.1743], ["Ge", 0.0, 0.75, 0.1743], ["Ge", 0.25, 0.5, 0.1743], ["Ge", 0.5, 0.25, 0.1743], ["Ge", 0.75, 0.0, 0.1743], ["Ge", 0.5, 0.75, 0.1743], ["Ge", 0.75, 0.5, 0.1743], ["Ge", 0.125, 0.125, 0.1307], ["Ge", 0.375, 0.375, 0.1307], ["Ge", 0.125, 0.625, 0.1307], ["Ge", 0.375, 0.875, 0.1307], ["Ge", 0.625, 0.125, 0.1307], ["Ge", 0.875, 0.375, 0.1307], ["Ge", 0.625, 0.625, 0.1307], ["Ge", 0.875, 0.875, 0.1307], ["Ge", 0.0015, 0.998, 0.0923], ["Ge", 0.2412, 0.2575, 0.0833], ["Ge", 0.9979, 0.4978, 0.086], ["Ge", 0.2644, 0.7407, 0.0887], ["Ge", 0.4977, 0.9988, 0.0823], ["Ge", 0.7475, 0.2507, 0.0897], ["Ge", 0.4964, 0.5031, 0.0848], ["Ge", 0.7416, 0.7565, 0.089], ["Ge", 0.1177, 0.388, 0.0348], ["Ge", 0.3637, 0.1278, 0.039], ["Ge", 0.1365, 0.8765, 0.0551], ["Ge", 0.3611, 0.615, 0.0374], ["Ge", 0.6301, 0.3731, 0.0458], ["Ge", 0.8686, 0.1151, 0.0528], ["Ge", 0.6203, 0.8592, 0.0384], ["Ge", 0.8641, 0.6283, 0.0488], ["Ge", 0.9791, 0.2303, 0.0051], ["Ge", 0.1986, 0.0181, 0.0026], ["Ge", 0.0042, 0.7573, 0.0163], ["Ge", 0.1942, 0.5515, 0.9778], ["Ge", 0.5011, 0.2571, 0.0015], ["Ge", 0.7889, 0.9664, 0.0056], ["Ge", 0.5229, 0.7072, 0.9865], ["Ge", 0.7437, 0.5113, 0.0015], ["Hf", 0.9425, 0.7139, 0.8793], ["O", 0.378, 0.0064, 0.7392], ["O", 0.6128, 0.5764, 0.9788], ["O", 0.6664, 0.0778, 0.6265], ["O", 0.9561, 0.6866, 0.5558], ["Hf", 0.482, 0.0149, 0.6926], ["O", 0.5358, 0.5856, 0.8788], ["O", 0.5635, 0.8666, 0.8673], ["Hf", 0.7729, 0.8803, 0.7196], ["O", 0.8568, 0.2388, 0.9718], ["Hf", 0.3193, 0.7267, 0.6738], ["O", 0.3286, 0.3596, 0.6572], ["Hf", 0.4942, 0.466, 0.9282], ["O", 0.9447, 0.8208, 0.7446], ["O", 0.1811, 0.0466, 0.6179], ["O", 0.847, 0.285, 0.8895], ["O", 0.9474, 0.3742, 0.8141], ["O", 0.5926, 0.171, 0.9702], ["O", 0.9162, 0.4182, 0.5775], ["O", 0.8579, 0.7064, 0.4875], ["Hf", 0.2705, 0.1985, 0.6264], ["O", 0.0413, 0.3856, 0.6756], ["Hf", 0.5516, 0.1938, 0.606], ["Hf", 0.7137, 0.6623, 0.8191], ["O", 0.9172, 0.0924, 0.8233], ["O", 0.7547, 0.5535, 0.7709], ["O", 0.0726, 0.1094, 0.987], ["O", 0.8334, 0.9522, 0.6675], ["O", 0.6447, 0.3666, 0.9219], ["O", 0.8072, 0.9117, 0.8499], ["O", 0.7294, 0.4885, 0.8443], ["O", 0.6855, 0.0707, 0.8867], ["O", 0.8955, 0.7265, 0.82], ["O", 0.6178, 0.3587, 0.7582], ["O", 0.6142, 0.9225, 0.7097], ["Hf", 0.9555, 0.3102, 0.625], ["O", 0.1778, 0.9304, 0.959], ["O", 0.8297, 0.6034, 0.6258], ["Hf", 0.7314, 0.0646, 0.8237], ["O", 0.644, 0.6126, 0.4602], ["O", 0.5186, 0.4195, 0.4871], ["O", 0.8412, 0.3431, 0.7381], ["O", 0.7539, 0.7017, 0.8817], ["O", 0.563, 0.3171, 0.6509], ["O", 0.3367, 0.5826, 0.6367], ["O", 0.256, 0.4649, 0.8192], ["Hf", 0.2964, 0.2931, 0.8479], ["O", 0.5488, 0.062, 0.8098], ["O", 0.6287, 0.491, 0.6948], ["O", 0.4247, 0.1209, 0.6464], ["O", 0.3025, 0.2121, 0.4888], ["Hf", 0.0571, 0.6875, 0.7279], ["O", 0.1707, 0.5951, 0.6913], ["O", 0.0841, 0.8724, 0.5638], ["O", 0.748, 0.7101, 0.694], ["O", 0.0581, 0.5578, 0.7708], ["O", 0.1093, 0.8697, 0.8028], ["Hf", 0.6803, 0.306, 0.7005], ["O", 0.6869, 0.7667, 0.7697], ["O", 0.3544, 0.861, 0.4565], ["O", 0.5426, 0.182, 0.5412], ["O", 0.1255, 0.3111, 0.7529], ["Hf", 0.7284, 0.1906, 0.9319], ["O", 0.8023, 0.3701, 0.6508], ["O", 0.7194, 0.2288, 0.4817], ["O", 0.0091, 0.104, 0.9036], ["O", 0.7325, 0.4848, 0.5368], ["O", 0.8309, 0.4953, 0.9584], ["Hf", 0.6162, 0.6281, 0.7342], ["Hf", 0.0512, 0.7261, 0.6076], ["Hf", 0.7675, 0.3856, 0.7939], ["O", 0.9744, 0.7402, 0.664], ["Hf", 0.801, 0.4507, 0.899], ["O", 0.0717, 0.8568, 0.8866], ["O", 0.7946, 0.9818, 0.7712], ["O", 0.3385, 0.8779, 0.8918], ["Hf", 0.4254, 0.5252, 0.8318], ["O", 0.8679, 0.3821, 0.4534], ["O", 0.1185, 0.1077, 0.4562], ["Hf", 0.017, 0.9588, 0.9344], ["O", 0.3019, 0.9702, 0.5561], ["O", 0.1107, 0.6585, 0.8535], ["O", 0.455, 0.6351, 0.7026], ["O", 0.6953, 0.2326, 0.8143], ["O", 0.6766, 0.3063, 0.5809], ["O", 0.2087, 0.812, 0.6207], ["O", 0.1357, 0.3112, 0.6129], ["O", 0.4202, 0.6391, 0.9466], ["O", 0.7739, 0.0105, 0.9532], ["Hf", 0.9312, 0.8992, 0.8014], ["Hf", 0.2362, 0.9357, 0.7591], ["O", 0.0225, 0.5112, 0.4884], ["O", 0.7703, 0.1588, 0.6919], ["Hf", 0.4597, 0.7441, 0.8961], ["Hf", 0.1899, 0.47, 0.6463], ["Hf", 0.4341, 0.9966, 0.8521], ["O", 0.1497, 0.1863, 0.8224], ["O", 0.1474, 0.7469, 0.4793], ["Hf", 0.7279, 0.4647, 0.6042], ["O", 0.5473, 0.1774, 0.722], ["Hf", 0.9965, 0.217, 0.8571], ["Hf", 0.6334, 0.3263, 0.5202], ["O", 0.3278, 0.2191, 0.7831], ["O", 0.1255, 0.3501, 0.8714], ["Si", 0.202, 0.932, 0.5891], ["O", 0.3739, 0.4173, 0.8891], ["O", 0.9581, 0.9403, 0.4782], ["O", 0.492, 0.0234, 0.4868], ["O", 0.8976, 0.1474, 0.6247], ["Hf", 0.5177, 0.2239, 0.7804], ["O", 0.9252, 0.571, 0.7062], ["O", 0.3704, 0.1464, 0.8709], ["O", 0.9515, 0.5366, 0.8834], ["O", 0.5699, 0.5291, 0.6106], ["O", 0.3446, 0.6829, 0.8513], ["Hf", 0.9009, 0.5329, 0.5307], ["Hf", 0.0833, 0.491, 0.8336], ["O", 0.4622, 0.3518, 0.822], ["Si", 0.8594, 0.6492, 0.6706], ["O", 0.4295, 0.3722, 0.9752], ["Hf", 0.9969, 0.4151, 0.734], ["Hf", 0.4779, 0.4835, 0.6578], ["O", 0.9337, 0.8923, 0.9962], ["Hf", 0.0093, 0.801, 0.5082], ["O", 0.1466, 0.0803, 0.7502], ["O", 0.3645, 0.2134, 0.5783], ["O", 0.8858, 0.8303, 0.9242], ["O", 0.3214, 0.9185, 0.8143], ["Hf", 0.2116, 0.8071, 0.8514], ["Si", 0.7945, 0.0809, 0.6513], ["Hf", 0.3852, 0.1048, 0.5259], ["O", 0.58, 0.8023, 0.9444], ["O", 0.0856, 0.6714, 0.9801], ["O", 0.4056, 0.87, 0.6677], ["O", 0.5386, 0.6034, 0.7928], ["O", 0.1108, 0.5711, 0.605], ["Hf", 0.7212, 0.882, 0.9038], ["O", 0.2082, 0.7954, 0.7228], ["Si", 0.1861, 0.1991, 0.7735]]}, "structure_after_r2scan": {"lattice_angstrom": [[11.361, 0.0, 0.0], [0.0, 11.361, 0.0], [0.0, 0.0, 32.591]], "sites_fractional": [["Ge", 0.0184, 0.0198, 0.4337], ["Ge", 0.2408, 0.2197, 0.4351], ["Ge", 0.9843, 0.4884, 0.4408], ["Ge", 0.2446, 0.77, 0.4353], ["Ge", 0.4668, 0.9682, 0.4355], ["Ge", 0.7717, 0.2716, 0.4303], ["Ge", 0.5414, 0.5177, 0.4413], ["Ge", 0.755, 0.7276, 0.438], ["Ge", 0.1325, 0.3778, 0.3979], ["Ge", 0.3773, 0.1172, 0.3894], ["Ge", 0.1216, 0.8793, 0.3883], ["Ge", 0.376, 0.6208, 0.4006], ["Ge", 0.6257, 0.3796, 0.3901], ["Ge", 0.8754, 0.1229, 0.3912], ["Ge", 0.6289, 0.8691, 0.3975], ["Ge", 0.8825, 0.6219, 0.391], ["Ge", 0.004, 0.2538, 0.3509], ["Ge", 0.2494, 0.0003, 0.3466], ["Ge", 0.9996, 0.7501, 0.3476], ["Ge", 0.2538, 0.5012, 0.3519], ["Ge", 0.5002, 0.2504, 0.3487], ["Ge", 0.7463, 0.997, 0.3503], ["Ge", 0.4994, 0.7468, 0.3526], ["Ge", 0.7531, 0.5013, 0.3479], ["Ge", 0.125, 0.125, 0.305], ["Ge", 0.375, 0.375, 0.305], ["Ge", 0.125, 0.625, 0.305], ["Ge", 0.375, 0.875, 0.305], ["Ge", 0.625, 0.125, 0.305], ["Ge", 0.875, 0.375, 0.305], ["Ge", 0.625, 0.625, 0.305], ["Ge", 0.875, 0.875, 0.305], ["Ge", 0.0, 0.0, 0.2614], ["Ge", 0.25, 0.25, 0.2614], ["Ge", 0.0, 0.5, 0.2614], ["Ge", 0.25, 0.75, 0.2614], ["Ge", 0.5, 0.0, 0.2614], ["Ge", 0.75, 0.25, 0.2614], ["Ge", 0.5, 0.5, 0.2614], ["Ge", 0.75, 0.75, 0.2614], ["Ge", 0.125, 0.375, 0.2179], ["Ge", 0.375, 0.125, 0.2179], ["Ge", 0.125, 0.875, 0.2179], ["Ge", 0.375, 0.625, 0.2179], ["Ge", 0.625, 0.375, 0.2179], ["Ge", 0.875, 0.125, 0.2179], ["Ge", 0.625, 0.875, 0.2179], ["Ge", 0.875, 0.625, 0.2179], ["Ge", 0.0, 0.25, 0.1743], ["Ge", 0.25, 0.0, 0.1743], ["Ge", 0.0, 0.75, 0.1743], ["Ge", 0.25, 0.5, 0.1743], ["Ge", 0.5, 0.25, 0.1743], ["Ge", 0.75, 0.0, 0.1743], ["Ge", 0.5, 0.75, 0.1743], ["Ge", 0.75, 0.5, 0.1743], ["Ge", 0.125, 0.125, 0.1307], ["Ge", 0.375, 0.375, 0.1307], ["Ge", 0.125, 0.625, 0.1307], ["Ge", 0.375, 0.875, 0.1307], ["Ge", 0.625, 0.125, 0.1307], ["Ge", 0.875, 0.375, 0.1307], ["Ge", 0.625, 0.625, 0.1307], ["Ge", 0.875, 0.875, 0.1307], ["Ge", 0.9992, 0.0004, 0.0916], ["Ge", 0.2437, 0.2557, 0.0827], ["Ge", 0.9976, 0.4985, 0.0857], ["Ge", 0.2619, 0.7445, 0.0881], ["Ge", 0.4979, 0.9989, 0.0814], ["Ge", 0.7472, 0.2511, 0.0886], ["Ge", 0.4982, 0.5032, 0.0841], ["Ge", 0.7425, 0.7556, 0.0878], ["Ge", 0.1165, 0.3844, 0.0351], ["Ge", 0.3673, 0.1295, 0.0361], ["Ge", 0.1358, 0.8818, 0.0534], ["Ge", 0.3743, 0.6289, 0.0366], ["Ge", 0.6339, 0.3768, 0.043], ["Ge", 0.8703, 0.1185, 0.05], ["Ge", 0.6262, 0.8636, 0.0354], ["Ge", 0.8668, 0.6295, 0.0467], ["Ge", 0.981, 0.2309, 0.0018], ["Ge", 0.1979, 0.0197, 0.9998], ["Ge", 0.0085, 0.7585, 0.0151], ["Ge", 0.206, 0.5515, 0.9885], ["Ge", 0.5069, 0.2602, 0.9985], ["Ge", 0.7964, 0.97, 0.0018], ["Ge", 0.5304, 0.7145, 0.9826], ["Ge", 0.7482, 0.5164, 0.9975], ["Hf", 0.9439, 0.7237, 0.8723], ["O", 0.3797, 0.0145, 0.7372], ["O", 0.6158, 0.5801, 0.9753], ["O", 0.6712, 0.072, 0.618], ["O", 0.9507, 0.7124, 0.5559], ["Hf", 0.4808, 0.0236, 0.6902], ["O", 0.5394, 0.5933, 0.8749], ["O", 0.5687, 0.8754, 0.8624], ["Hf", 0.7674, 0.876, 0.7155], ["O", 0.8674, 0.2479, 0.9652], ["Hf", 0.3214, 0.7336, 0.668], ["O", 0.326, 0.3683, 0.6519], ["Hf", 0.4971, 0.4729, 0.9248], ["O", 0.9492, 0.8307, 0.7378], ["O", 0.1898, 0.0506, 0.614], ["O", 0.8517, 0.2951, 0.8822], ["O", 0.9522, 0.3972, 0.8017], ["O", 0.601, 0.1776, 0.9663], ["O", 0.9266, 0.3813, 0.5772], ["O", 0.8548, 0.7581, 0.4774], ["Hf", 0.2768, 0.2031, 0.623], ["O", 0.0521, 0.3989, 0.672], ["Hf", 0.5584, 0.1918, 0.6004], ["Hf", 0.7139, 0.6668, 0.8126], ["O", 0.9135, 0.1105, 0.8159], ["O", 0.7625, 0.5583, 0.7644], ["O", 0.074, 0.112, 0.9821], ["O", 0.8286, 0.9452, 0.6635], ["O", 0.6489, 0.3744, 0.9166], ["O", 0.8203, 0.9252, 0.8469], ["O", 0.7328, 0.4963, 0.8386], ["O", 0.6892, 0.0802, 0.8824], ["O", 0.893, 0.7379, 0.8123], ["O", 0.6148, 0.3796, 0.7517], ["O", 0.6154, 0.9346, 0.7045], ["Hf", 0.961, 0.2952, 0.6264], ["O", 0.1788, 0.9324, 0.9559], ["O", 0.8298, 0.5867, 0.6184], ["Hf", 0.7318, 0.0725, 0.8194], ["O", 0.6451, 0.628, 0.4555], ["O", 0.5331, 0.4325, 0.4858], ["O", 0.8399, 0.3437, 0.7326], ["O", 0.7557, 0.713, 0.8742], ["O", 0.5733, 0.3224, 0.6431], ["O", 0.332, 0.5868, 0.6292], ["O", 0.259, 0.4742, 0.8134], ["Hf", 0.2971, 0.3025, 0.8427], ["O", 0.5489, 0.072, 0.8055], ["O", 0.6402, 0.4947, 0.6809], ["O", 0.4316, 0.1288, 0.6425], ["O", 0.3068, 0.2263, 0.4836], ["Hf", 0.0541, 0.6986, 0.7181], ["O", 0.15, 0.6361, 0.6679], ["O", 0.095, 0.8791, 0.5608], ["O", 0.7425, 0.708, 0.6858], ["O", 0.0712, 0.5696, 0.7598], ["O", 0.1108, 0.8859, 0.7997], ["Hf", 0.684, 0.307, 0.6966], ["O", 0.68, 0.7622, 0.7605], ["O", 0.3518, 0.8722, 0.4521], ["O", 0.5453, 0.1983, 0.5359], ["O", 0.1248, 0.3143, 0.7462], ["Hf", 0.7338, 0.1985, 0.9278], ["O", 0.811, 0.3592, 0.651], ["O", 0.7288, 0.2393, 0.4802], ["O", 0.0135, 0.1027, 0.8971], ["O", 0.7508, 0.4883, 0.542], ["O", 0.8316, 0.506, 0.953], ["Hf", 0.6194, 0.6148, 0.7281], ["Hf", 0.0666, 0.7321, 0.6043], ["Hf", 0.7703, 0.3925, 0.7884], ["O", 0.9581, 0.7495, 0.6527], ["Hf", 0.8037, 0.4593, 0.8939], ["O", 0.0772, 0.8587, 0.8845], ["O", 0.788, 0.979, 0.7679], ["O", 0.3441, 0.8863, 0.8876], ["Hf", 0.4274, 0.5341, 0.8287], ["O", 0.8709, 0.3845, 0.4427], ["O", 0.1221, 0.1271, 0.4474], ["Hf", 0.0177, 0.9609, 0.9314], ["O", 0.3095, 0.9813, 0.5503], ["O", 0.1101, 0.6709, 0.844], ["O", 0.4549, 0.6294, 0.6958], ["O", 0.6944, 0.2389, 0.805], ["O", 0.6904, 0.2986, 0.5779], ["O", 0.2264, 0.8174, 0.6142], ["O", 0.1398, 0.3112, 0.609], ["O", 0.427, 0.6491, 0.9432], ["O", 0.7859, 0.0171, 0.949], ["Hf", 0.9328, 0.9093, 0.7956], ["Hf", 0.2384, 0.9388, 0.7551], ["O", 0.9935, 0.5258, 0.4932], ["O", 0.7584, 0.1527, 0.6862], ["Hf", 0.4651, 0.7528, 0.8924], ["Hf", 0.1836, 0.4759, 0.6357], ["Hf", 0.4365, 0.0038, 0.8476], ["O", 0.15, 0.1924, 0.8167], ["O", 0.1423, 0.7495, 0.4761], ["Hf", 0.7112, 0.45, 0.6093], ["O", 0.5443, 0.1902, 0.7179], ["Hf", 0.0005, 0.2192, 0.8534], ["Hf", 0.6497, 0.3406, 0.5193], ["O", 0.3277, 0.2311, 0.7774], ["O", 0.1231, 0.3601, 0.8641], ["Si", 0.2126, 0.9392, 0.5839], ["O", 0.377, 0.4254, 0.8846], ["O", 0.9811, 0.9679, 0.4822], ["O", 0.4948, 0.0366, 0.4815], ["O", 0.9029, 0.1338, 0.6228], ["Hf", 0.5183, 0.2361, 0.7761], ["O", 0.9251, 0.5775, 0.6982], ["O", 0.3686, 0.154, 0.8645], ["O", 0.9516, 0.5468, 0.8757], ["O", 0.554, 0.5208, 0.6016], ["O", 0.3474, 0.6909, 0.8478], ["Hf", 0.921, 0.5327, 0.5489], ["Hf", 0.0867, 0.5022, 0.8264], ["O", 0.463, 0.361, 0.8174], ["Si", 0.8548, 0.65, 0.6619], ["O", 0.4362, 0.3715, 0.9698], ["Hf", 0.9956, 0.4227, 0.7305], ["Hf", 0.4695, 0.4866, 0.6513], ["O", 0.9374, 0.8912, 0.992], ["Hf", 0.0047, 0.8114, 0.5061], ["O", 0.1512, 0.0849, 0.7444], ["O", 0.3671, 0.2196, 0.5743], ["O", 0.8881, 0.8313, 0.9198], ["O", 0.3253, 0.9234, 0.8099], ["Hf", 0.2149, 0.8164, 0.8478], ["Si", 0.792, 0.0729, 0.6468], ["Hf", 0.3895, 0.12, 0.5211], ["O", 0.5897, 0.8088, 0.9396], ["O", 0.0957, 0.6667, 0.9819], ["O", 0.4056, 0.8783, 0.665], ["O", 0.5422, 0.6038, 0.7882], ["O", 0.09, 0.5632, 0.5903], ["Hf", 0.7263, 0.8891, 0.8995], ["O", 0.2148, 0.7937, 0.7193], ["Si", 0.1871, 0.2049, 0.7681]]}, "definitions": "The barrier for holes is the channel's valence edge less the insulator's, and that for electrons is the insulator's conduction edge less the channel's. By our own rule, the glass's valence edge passes over one filled level for every 20 anions, which in oxides usually puts it 0.2 to 0.7 eV under the highest, and with nitrogen can put it further. Its conduction edge passes over up to as many empty levels that are spread over fewer than ten atoms.", "run_times": ["r²SCAN and HSE06 on the channel's crystal in our DFT code (8 atoms): 44 s on 16 vCPUs (Intel Xeon).", "melt, quench and vibrations of the glass with PET-MAD, 6 runs (99 atoms): 1,576 to 2,757 s each on 4 vCPUs (AMD EPYC).", "r²SCAN relaxation of the glass in our DFT code, 6 runs (99 atoms): 158 to 299 s each on 16 vCPUs (AMD EPYC, Intel Xeon).", "levels of the glass in our DFT code, once with HSE06 and twice with dielectric-dependent PBE0, 6 runs (99 atoms): 419 to 753 s each on 16 vCPUs (AMD EPYC, Intel Xeon).", "melt and quench of the insulator on the channel with PET-MAD, 10 runs (227 atoms): 468 to 1,348 s each on 16 vCPUs (AMD EPYC, Intel Xeon).", "r²SCAN relaxation of the stack in our DFT code, 10 runs (227 atoms): 313 to 645 s each on 16 vCPUs (AMD EPYC, Intel Xeon)."]}